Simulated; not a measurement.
{"formula": "CoZnSb", "space_group": "Pnma", "property": "magnetic ground state among collinear orders", "method": {"name": "r²SCAN", "program": "dft", "known_error": "On metals of V to Ni other than oxides and halides in our tests, it told rightly whether a magnet has a net moment or is an antiferromagnet in 82 of 96, made strong magnets' net moments 14% too large on average, and gave moments to 13 of 22 that have no magnetic order. Its competing phases and elements may have used any of our builds. Put on one zero, their energies agreed within 0.13 meV per atom in nine of ten, but about one magnetic run in fifty ended in another state."}, "notes": ["The moments are spins alone, and a site's is that within a sphere whose radius is about 0.4 of its atom's shortest bond.", "The values with spin–orbit coupling rest on a further run, with no atom moved and the spins started along c. All the others leave it out.", "r²SCAN puts the magnetic metals Cr, Fe and Co too low in energy beside many of their compounds, so one that has been made can seem unstable, most of all where that element is among its competing phases.", "Plain r²SCAN's moments in the antiferromagnetic metals that we tested were about right where the measured ones are large, but 1 to 2 μB too high where those are about 2 μB or less. Plain r²SCAN also gives moments, small or large, to many metals that have no magnetic order."], "caution": "Some of these results are doubtful; see the notes after them.", "structure": {"cell": {"a": 8.234, "b": 4.1, "c": 5.899}, "sites": [["Co", "4c", 0.1112, 0.25, 0.0081], ["Zn", "4c", 0.3691, 0.25, 0.2394], ["Sb", "4c", 0.3708, 0.25, 0.7668]], "relaxed_in": "r²SCAN", "starting_structure": "a calculated one from the Alexandria database"}, "values": {"magnetic_order": "antiferromagnetic", "kind_of_order_is_decided_in_this_method": true, "net_moment_μB_per_formula_unit": 0.0, "site_moments_μB": {"Co": [0.78, -0.78]}, "with_spin_orbit": {"sizes_of_spin_moments_μB": {"Co": 0.79}}, "without_it_on_the_same_k_points": {"sizes_of_spin_moments_μB": {"Co": 0.79}}, "list_of_orders": [{"order": "the ground state's order (spins opposed in none of the Co–Co pairs at 2.77 Å, all at 4.23 Å and all at 5.00 Å)", "energy_meV_per_magnetic_atom": -7.1}, {"order": "spins opposed in half of the Co–Co pairs at 2.77 Å, half at 4.23 Å and all at 5.00 Å", "energy_meV_per_magnetic_atom": -3.1}, {"order": "spins opposed in half of the Co–Co pairs at 2.77 Å, half at 4.23 Å and none at 5.00 Å (0.6 μB on Co)", "energy_meV_per_magnetic_atom": -1.0}, {"order": "spins opposed in half of the Co–Co pairs at 2.77 Å, half at 4.23 Å and half at 5.00 Å (0.5 μB on Co)", "energy_meV_per_magnetic_atom": -0.4}, {"order": "parallel spins (0.4 μB on Co)", "energy_meV_per_magnetic_atom": 0}, {"order": "spins opposed in all of the Co–Co pairs at 2.77 Å, all at 4.23 Å and none at 5.00 Å (0.5 μB on Co)", "energy_meV_per_magnetic_atom": 3.2}]}, "ground_state": {"method": "r²SCAN", "program": "dft", "energy_above_hull_meV_per_atom": 110}, "notes_on_the_results": {"notes": ["By their coarse meshes of k-points, the list's energies can be several meV off.", "Spins are parallel out to 4.10 Å, and opposed in all of the Co–Co pairs at 4.26 Å and in all at 5.01 Å. The spins form alternating (001) layers, 2.9 Å apart.", "This is the lowest state found from 14 collinear starts. The list's distances and energies, per Co, are from rougher runs with fewer k-points, on the structure relaxed from parallel spins. With the two compared states relaxed and with the full k-points, this state lies 10.0 meV per Co below parallel spins. The list leaves out further states, from +0.2 up."]}}